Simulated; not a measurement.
{"formula": "ZnCN2", "space_group": "I-42d", "property": "point defect", "of": {"defect": "interstitial N"}, "method": {"name": "HSE06 supercell at one k-point, with the atoms relaxed from where r²SCAN left them after a search in PBEsol, and corrected for its size, with r²SCAN's changes of energy in a larger supercell of 160 atoms", "program": "VASP 6.6.1, with our DFT code for the band gap and the permittivities, and pydefect 0.10.1 for the correction", "known_error": "This sort of defect wasn't checked systematically, but donors' levels deeper than 0.1 eV were 0.3 eV from measured ones on average, and anion vacancies' 0.5 eV; those tests had no larger supercell and no relaxation in the hybrid."}, "notes": ["Charges from +1 to −3 were calculated, in a supercell of 64 atoms whose images lie 10.3 Å apart. There, at one mean-value k-point, away from Γ, VASP relaxed 31 defect structures with PBEsol, and then, with r²SCAN, the best at each charge that the defect held. A relaxation stops, often at its first step in the second functional, once it is predicted to gain under 4 meV more in the first or 8 meV in the second, and that gain is counted. One that runs out of steps may have up to 50 meV left. The size correction (after Kumagai and Oba) uses a static permittivity of 5.7 to 8.7 by axis.", "Each charge's spin was chosen in PBEsol, at a k-point that splits degenerate levels, so a higher one may be the true one. Only its likeliest places were calculated, so a lower one may have been missed. Only the nearest neighbours are listed, so longer bonds may be left out.", "The remaining notes are on the crystal's structure and ground state.", "The gap in r²SCAN is typically 20 to 30% too narrow, by our tests."], "caution": "Some of these results are doubtful; see the notes after them.", "values": {"host_band_gap_eV": 4.92, "stable_charges": [1, -1, -3], "transition_levels": [{"charges": "+1/-1", "above_valence_band_eV": 2.48, "below_conduction_band_eV": 2.44}, {"charges": "-1/-3", "above_valence_band_eV": 3.51, "below_conduction_band_eV": 1.41}]}, "structure": {"cell": {"a": 8.786, "c": 5.411}, "sites": [["Zn", "8d", 0.0464, 0.25, 0.125], ["C", "8d", 0.5685, 0.25, 0.125], ["N", "16e", 0.0723, 0.6912, 0.4202]], "relaxed_in": "r²SCAN", "starting_structure": "a measured one from the Crystallography Open Database"}, "ground_state": {"method": "r²SCAN", "program": "our DFT code", "energy_above_hull_meV_per_atom": 0, "magnetic_order": "none"}, "notes_on_the_results": {"notes": ["VASP then relaxed the perfect cell and five of the defect's structures in HSE06, on the same lattice. The perfect cell's atoms moved by up to 0.01 Å, which gained 0.06 eV, and the defect's structures were given the same moves beforehand. The valence-band top is the perfect cell's highest level, moved by r²SCAN's step from its k-point to the true top. The gap of 4.92 eV is HSE06's by our DFT code on r²SCAN's structure, plus the 0.02 eV by which relaxing widened it at the cell's k-point.", "With r²SCAN, VASP also relaxed the states that are stable or nearly so in a larger supercell, of 160 atoms whose images lie 13.6 Å apart, and corrected them likewise. That changed their energies by −0.03 eV at +1, −0.01 eV at 0, +0.01 eV at −1, +0.23 eV at −2 and +0.49 eV at −3. HSE06 wasn't run in that cell, and its energies at those charges are given the same changes. A still larger cell might move a level by up to as much again, either way.", "As the Fermi level rises through the gap, the defect's charge goes from +1 to −1, then −3. (+1/−1) lies 2.48 eV above the valence-band top and 2.44 eV below the conduction-band bottom. It takes more than one electron at once (negative U), and there the charge 0 lies 0.25 eV higher. (−1/−3) lies 3.51 eV above the valence-band top and 1.41 eV below the conduction-band bottom. It takes more than one electron at once (negative U), and there the charge −2 lies 0.14 eV higher.", "Counting from the valence-band top, the study from r²SCAN's energies, in HSE06's gap of 4.90 eV on r²SCAN's structure, has (+1/−1) at 2.44 eV; (−1/−3) at 3.47 eV.", "At a charge of −3, it has 2 C at 1.38 Å and 1 Zn at 2.03 Å, and one Zn atom has moved 1.1 Å towards it. At a charge of −1, it has 1 C at 1.30 Å. At a charge of +1, it has 1 N at 1.10 Å, and one C atom has moved 1.4 Å away from it.", "The defect's own relaxation in HSE06 gained 0.03 eV at +1, 0.02 eV at 0, 0.02 eV at −1, 0.08 eV at −2 and 0.03 eV at −3.", "The following capture's numbers are only for information, and aren't settled, since one of its two states isn't counted as stable. At a charge of 0 the defect can capture an electron from the conduction-band bottom, which frees 2.69 eV. The atoms then move, by 3.0 amu^½ Å in mass-weighted distance, and give 1.31 eV to phonons, so the emission peaks at 1.37 eV. Of that relaxation, 0.32 eV is the correction for the cell's size, mostly for the ions' polarisation beyond it. The motion and its forces are only those within the cell. By the forces that set off that motion, the phonons' mean energy is 103 meV, and so the Huang–Rhys factor is 13. That makes the band 0.87 eV wide at half its height in the cold, and 0.88 eV at 300 K. The two states' parabolas cross 0.36 eV up, which is the classical barrier to capture without light. Any error in HSE06's gap passes into these energies. This capture is at the level (0/−1), 2.23 eV above the valence-band top and 2.69 eV below the conduction-band bottom. That isn't among the levels above, since the state at a charge of 0 misses being stable by 0.25 eV where it comes nearest. In that state, with one unpaired electron and 84% of the atoms' spin on two N, it has 1 C at 1.36 Å and 1 N at 1.44 Å.", "HSE06 often makes so wide a gap too narrow, by a few tenths of an eV or, in the widest, by over 2 eV, so levels may lie further from one edge or both than is given, and one just inside the true gap may be missed.", "The remaining notes are on the crystal's structure and ground state.", "Learned potentials relaxed some other structures of this formula and put them higher, and DFT didn't calculate them, so one may still be lower."]}, "run_times": {"this_property": ["Our DFT code, r²SCAN single point (16 atoms, 45 k-points): 4 s on 4 vCPUs (AMD EPYC).", "Our DFT code, HSE06 single point with band energies (16 atoms, 45 k-points, bands at 4 k-points): 52 s on 16 vCPUs (AMD EPYC).", "Our DFT code, r²SCAN single point with band energies (16 atoms, 6×6×6 k-mesh, bands at 4 k-points): 13 s on 4 vCPUs (AMD EPYC).", "Our DFT code, r²SCAN DFPT Γ-point phonons, permittivity and Born charges with their ground state (16 atoms, 45 k-points, further k-points of its own for the field's response): 22 s on 16 vCPUs (AMD EPYC).", "pydefect, finite-size charge corrections, 45 runs: 2 to 4 s each on 4 vCPUs, summing to 1.9 min.", "Its runs, timed or not, include those on the perfect crystal, and the semilocal search for the defect's structures."]}}